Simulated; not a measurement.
{"fragment": "SiH2CH3", "formula": "SiCH5", "covered_by": "Ta*, 27 in the cell, or 17.7 a nm²", "face": "TaSi₂(10-12)", "about": "Part of a network of reactions for the thermal atomic layer deposition of TaSi2 on itself. The slab was cut from the crystal at rev-vdW-DF2's lattice (a = 4.800, c = 6.586 Å), and is 7.6 Å thick, with its lowest 52% of atoms held and Si outermost. In rev-vdW-DF2 it had the lowest surface energy of 24 endings of 6 low-index faces that aren't polar, each in its smallest cell, at chemical potentials midway between those of the film's equilibria with its two neighbouring solids. In rev-vdW-DF2's tests of this slab with Cl, CO and an adatom, a finer k-mesh than the energies' moved an energy of adsorption by up to 0.009 eV (0.6%), a wider cell (where the site was the same) by 0.01 eV (0.7%), and more held layers by 0.06 eV (3.8%), where the percentages are of those energies' mean size.", "method": "Plane-wave PAW DFT in our DFT code. rev-vdW-DF2 made the structures and vibrations, from starts that learned potentials proposed, and r²SCAN+rVV10, optB88-vdW and RPBE are single points on those structures. optB88-vdW is close kin to rev-vdW-DF2, so their agreement shows little. RPBE has no dispersion, so it binds large fragments too weakly, to the slab and to each other. A star marks what is adsorbed. Energies are electronic, with no zero-point energy unless they say so. PET-MAD ran with D3 dispersion. The slab is Ta27Si60, with its lowest 45 atoms held, in a cell of 1.53 nm² by 27.5 Å, with a dipole correction. Its k-mesh is 2×2 shifted for structures and 3×3 shifted for energies, which are extrapolated from a Gaussian smearing of 0.2 eV. Each energy had a search for lower electronic states. rev-vdW-DF2's also tested for a magnet, and the other methods have spin only where it found one. In a bond or a structure the slab's atoms are marked (s) and the layer's (l), and z is from the slab's highest atom under the layer alone. Atoms count as bonded within 1.22 times the sum of their covalent radii plus 0.1 Å, and hollows of different stacking aren't told apart. Wavenumbers are with the slab held still, so by the reduced mass the stretch of a bond to one of its atoms is too low, by up to about half where that atom is much the lighter. The layer is held still too, so the stretch of a heavy atom's bond to one of its light atoms can be several times too low. The layer serves as the surface. Its atoms stay near their places in the lowest arrangement found in which all touch the slab, and none of the slab's moves by over about 1.8 Å. Each energy is taken against that layer alone. Whatever the equation names is added to the whole layer. Whether such a layer would form, or last at a process's temperature, isn't tested here.", "the_layer_alone_in_rev-vdW-DF2": {"copies_by_their_bonds": {"Ta to 1 Si": 9, "Ta to 3 Si and 1 Ta": 4, "Ta to 3 Si and 2 Ta": 3, "Ta to 2 Si and 1 Ta": 3, "Ta to 4 Si and 3 Ta": 3, "Ta to 5 Si and 2 Ta": 3, "Ta to 2 Si": 2}, "contacts_of_bonding_length_between_copies": {"Ta–Ta": 88}, "it_rebuilds_the_face": "It moves atoms of the slab by up to about 1.7 Å."}, "known_errors": ["Against 9 binding energies of H, O and small molecules on Ru, Rh and Ir, derived from measurements, the mean absolute error was 0.33 eV (29% of the mean size) in rev-vdW-DF2, 0.49 (43%) in r²SCAN+rVV10, 0.33 (29%) in optB88-vdW and 0.29 (25%) in RPBE. In rev-vdW-DF2, all of them were too strong. RPBE's error is mostly that of NH₃ and two alkanes, which it binds too weakly or not at all. In rev-vdW-DF2, 7 differences between them of over 0.2 eV (0.61 on average) were 25% off, and 100% had the right sign. So rev-vdW-DF2 missed our pass mark (0.2 eV and 25%, with differences under 50% off and 85% right in sign). Trends between faces are barely tested. No measured case had a halogen, a precursor or a large ligand, or was on Mo or a compound.", "That check is of clean faces. Among spectators only two values were checked, water's binding among O on Ru and CO's barrier to burning among O on Rh (with 0.44 of a layer, against the measured 0.5), and the mean absolute error was 0.18 eV (20% of the mean size) in rev-vdW-DF2, 0.33 (37%) in r²SCAN+rVV10, 0.18 (21%) in optB88-vdW and 0.27 (30%) in RPBE. These are too few for a pass.", "A lower arrangement may exist. A fragment that is no step's reactant has seldom had such a start.", "Of 161 random states and tops on covered faces, a search twice as long from another seed found one lower by over 0.1 eV for 29 (18%), by 1.12 eV at most, and only a higher one for 25. It found one for 1 of the 2 that had none.", "In 14 random cases with no spin in the narrower cells, VASP's r²SCAN+rVV10 gave the saddles' heights over their two ends within 0.008 eV of this program's on average (1.0% of their mean size), and 0.04 eV at worst."], "search": "The learned potential PET-MAD relaxed 40 starts, and then 16 changes to the lowest. Another learned potential relaxed the lowest again, with more starts. DFT relaxed 4 of the proposed structures.", "reaction": "CH4(g) + SiH4(g) → SiH2CH3* + 1.5 H2(g)", "its_energy_eV": {"covered": {"r²SCAN+rVV10": -2.64, "optB88-vdW": -2.17, "RPBE": -1.77, "signs": "agree"}, "clean": {"rev-vdW-DF2": -0.83, "r²SCAN+rVV10": -0.9, "optB88-vdW": -0.62, "RPBE": -0.04}}, "rise_from_the_clean_face_eV": {"rev-vdW-DF2": -1.48, "r²SCAN+rVV10": -1.73, "optB88-vdW": -1.55, "RPBE": -1.72, "range": "0.25 eV, 15% of their mean size (0.25 eV without RPBE)", "signs": "agree"}, "in_rev-vdW-DF2": {"bonded": "Si to 4 Ta; H to 2 Ta; H to 1 Ta", "bonded_on_the_clean_face": "Si to 2 Si and 2 Ta; H to 1 Ta (×2)", "bonds_to_the_slab_Å": {"Si5–Ta(l)": [2.6, 2.67, 2.68, 3.12], "H6–Ta(l)": [1.98, 2.12], "H7–Ta(l)": [1.99]}, "own_bonds_Å": {"C1–H2": 1.1, "C1–H3": 1.1, "C1–H4": 1.1, "C1–Si5": 1.89, "Si5–H6": 1.86, "Si5–H7": 1.72}, "bader_charge_e": -0.99, "bader_charges_e": {"C1": -0.7, "H2": 0.02, "H3": 0.02, "H4": 0.02, "Si5": 0.85, "H6": -0.56, "H7": -0.64}, "work_function_eV": {"the_layer_alone": 4.36, "with_it": 4.21}, "wavenumbers_cm-1": "80 102 105 197 217 250 439 648 686 739 764 848 1133 1211 1226 1259 1398 1405 2943 3024 3026", "structure_Å": "C1 0.00 0.00 5.77; H2 -0.21 1.00 6.18; H3 0.86 -0.43 6.31; H4 -0.87 -0.64 5.94; Si5 0.42 0.14 3.94; H6 0.34 -1.71 3.69; H7 -1.18 0.11 3.31; Ta(l) -1.18 -1.93 2.23; Ta(l) 1.48 -1.49 2.08; Ta(l) 2.01 1.30 2.25; Ta(l) -0.60 1.05 1.65"}, "doubts": ["Some of these results are doubtful; see the notes after them."], "notes_on_the_results": {"doubts": ["In rev-vdW-DF2 1 of 4 starts of SiH2CH3* didn't stay as they were. The lowest of those became SiCH3* + 2 H*, 0.80 eV below the given state, which may be short-lived."]}, "run_times": ["a search for a fragment's layers with the learned potential PET-MAD (117 atoms): 2,686 s on 16 vCPUs (AMD EPYC).", "anneals by molecular dynamics, and relaxations with a learned potential, and not DFT (114 atoms): 105 s on one shared H100.", "relaxations with a learned potential, and not DFT, 2 runs (114 to 121 atoms): 2 to 30 s each on one shared H100.", "rev-vdW-DF2 relaxation of a slab in our DFT code, 9 runs (114 to 121 atoms): 230 to 2,318 s each on 16 vCPUs (AMD EPYC, Intel Xeon).", "rev-vdW-DF2 single point on a slab in our DFT code, with a search for lower electronic states, 2 runs (114 atoms): 65 to 702 s each on 16 vCPUs (AMD EPYC).", "a search for a fragment's poses with the learned potential PET-MAD (121 atoms): 582 s on 16 vCPUs (Intel Xeon).", "a run of our DFT code that needed more memory, 3 runs (114 to 121 atoms): 257 to 269 s each on 16 vCPUs (AMD EPYC).", "rev-vdW-DF2 single point on a slab in our DFT code, with a search for lower electronic states, 3 runs (114 to 121 atoms): 350 to 431 s each on 32 vCPUs (AMD EPYC).", "r²SCAN+rVV10 single point on a slab in our DFT code, with a search for lower electronic states, 2 runs (114 to 121 atoms): 765 to 786 s each on 16 vCPUs (Intel Xeon).", "optB88-vdW single point on a slab in our DFT code, with a search for lower electronic states, 2 runs (114 to 121 atoms): 224 to 466 s each on 16 vCPUs (AMD EPYC, Intel Xeon).", "RPBE single point on a slab in our DFT code, with a search for lower electronic states, 2 runs (114 to 121 atoms): 151 to 189 s each on 16 vCPUs (AMD EPYC).", "rev-vdW-DF2 force constants of an adsorbate by finite differences in our DFT code, 2 runs (121 atoms): 1,080 to 2,339 s each on 16 vCPUs (AMD EPYC, Intel Xeon)."]}